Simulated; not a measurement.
{"formula": "Y3Au4Al7", "space_group": "C2/m", "property": "optical response and colour of a metal", "method": {"name": "r²SCAN", "program": "dft", "known_error": "In our tests on 21 metals, its reflectance near 633 nm missed the measured one by 4 percentage points in the median, but by 19 to 28 in copper, TiN and AuAl₂, and in an earlier test by 38 in VN."}, "notes": ["The spectrum is that of independent particles, without local fields or spin–orbit coupling. The free electrons' damping isn't calculated, but taken as 0.1 eV. The transitions between bands are smeared by 0.1 eV, and their lifetimes, which would smooth peaks and dips, are left out.", "A reflectance is a flat surface's at normal incidence, and the colour is that of its mirror reflection in daylight. They and ε are means over polarisations. The film is free-standing and has that mean ε, and the sunlight is AM1.5G. The sphere is far smaller than the wavelength, and a value for a range is a mean over photon energy.", "r²SCAN puts the filled d bands of Au too high, so any transitions from them begin too low, in a true metal by some tenths of an eV.", "The lowest plasmon is taken as the first energy at which ε₁ rises through zero with an ε₂ under 2, or under 5 if that zero is sharp. The strongest peak of energy loss can lie far higher. Over 8 eV ε₁ often grazes zero, so the plasmon can be many eV wide, and another zero could have counted. Its energy hasn't been tested against measurement."], "values": {"unscreened_plasma_energy_of_free_electrons_eV": 3.68, "least_unscreened_plasma_energy_over_polarisations_eV": 2.67, "polarisation_of_plasmon_and_onset": "in the direction in which the crystal conducts best", "lowest_plasmon_eV": 14.89, "interband_onset_eV": null, "reflectance_percent": {"450 nm": 51, "550 nm": 57, "633 nm": 59, "650 nm": 59}, "permittivity_at_633_nm": {"ε1": -4.6, "ε2": 21}, "interband_ε2": {"0.5 eV": 65, "0.75 eV": 51, "1 eV": 44, "1.25 eV": 36, "1.5 eV": 30, "2 eV": 20, "3 eV": 13, "5 eV": 8.2}, "plasmonic_quality_−ε1/ε2_at_633_nm": 0.22, "colour_CIELAB": {"L*": 80, "a*": 0, "b*": 5, "C*": 5}, "sunlight_absorbed_by_an_opaque_piece_percent": 39, "daylight_through_a_10_nm_film_percent": 24, "width_of_hyperbolic_range_eV": 0.0, "absorption_of_a_small_sphere_in_water_um2_per_um3": {"400 to 700 nm": 17, "700 to 1350 nm": 4.6}, "mean_interband_ε2_from_800_to_2500_nm": 43}, "structure": {"cell": {"a": 15.971, "b": 4.275, "c": 9.713, "beta": 126.58}, "sites": [["Y", "2a", 0, 0, 0], ["Y", "4i", 0.3113, 0, 0.3126], ["Au", "4i", 0.1257, 0, 0.8484], ["Au", "4i", 0.3448, 0, 0.7253], ["Al", "2c", 0, 0, 0.5], ["Al", "4i", 0.153, 0, 0.4243], ["Al", "4i", 0.3242, 0, 0.9689], ["Al", "4i", 0.4972, 0, 0.7051]], "relaxed_in": "r²SCAN", "starting_structure": "a calculated one from the Alexandria database"}, "ground_state": {"method": "r²SCAN", "program": "dft", "energy_above_hull_meV_per_atom": 0, "magnetic_order": "none"}, "notes_on_the_results": {"notes": ["The free electrons' plasma energy is 3.68 eV (4.6 along b, 3.5 at 8° from c and 2.7 nearly perpendicular to the bc plane). The plasmon is given for light polarised in the direction in which the crystal conducts best. With the transitions between bands, the lowest plasmon lies at 14.89 eV, where that polarisation's ε₁ rises through zero and ε₂, with the free electrons' part, is 0.72.", "For light polarised in the direction in which the crystal conducts best, the ε₂ of the transitions between bands is already over 1 at 0.3 eV, the lowest energy that is looked at, so no onset is given. A clear window, in which it stays under 1 just above the plasmon, is looked for only where the plasmon lies under 5 eV.", "At 633 nm, depending on the polarisation, the reflectance runs from 57 to 62%, a contrast of 5 points.", "The absorption of a small sphere of it in water has no strong, clear peak between 0.5 and 5 eV, but rises to 67 μm² per μm³ by 5 eV. The sphere's plasmon needs ε₁ near −3.5 and a small ε₂.", "From 0.3 eV, the lowest energy that is looked at, to 1.08 eV, ε₁ is negative for one polarisation and positive for another. But to count as hyperbolic it has to be larger in size than ε₂ in both, and no such range is 0.05 eV wide. Within that stretch it comes nearest at 0.76 eV, where ε is −12 + 46i along b and 12 + 61i nearly perpendicular to the bc plane."]}, "run_times": {"this_property": ["r²SCAN single point with independent-particle optics (14 atoms, 240 k-points, 93 empty bands, k·p interpolation between the k-points): 14 min on 16 vCPUs (AMD EPYC)."]}}